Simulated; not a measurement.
{"formula": "CsRbLi4Sb2", "space_group": "Pmm2", "property": "relaxed structure and formation energy", "method": {"name": "r²SCAN+rVV10", "program": "dft"}, "notes": ["A learned potential took the relaxation's first steps, and DFT finished it. No distortion of lower symmetry was looked for, except any that an order of spins or orbitals brings, so the crystal may be unstable against one.", "The values with spin–orbit coupling rest on a further run, with no atom moved. All the others leave it out.", "The hull is built from a list of measured and predicted phases of these elements, in the same method. Most of those were relaxed by a learned potential and then loosely by DFT, which in a few left the potential's cell as it was.", "A label such as Li1 counts that element's sites, in the structure's order.", "The formation energy is relative to bcc Cs, bcc Rb, bcc Li and rhombohedral Sb.", "Our list of phases has no other structure of this formula, so none was compared.", "Without spin–orbit coupling, a narrow gap in r²SCAN+rVV10 of a compound of Sb, Te, Hg or Tl can be too wide as well as too narrow."], "structure": {"cell": {"a": 4.785, "b": 7.405, "c": 6.848}, "sites": [["Cs", "1a", 0, 0, 0], ["Rb", "1d", 0.5, 0.5, 0.2075], ["Li", "2g", 0, 0.1892, 0.5175], ["Li", "2h", 0.5, 0.3119, 0.6888], ["Sb", "1b", 0, 0.5, 0.751], ["Sb", "1c", 0.5, 0, 0.4593]], "relaxed_in": "r²SCAN+rVV10", "before_relaxation": {"source": "a calculated one from the Open Quantum Materials Database", "space_group": "Pmm2", "cell": {"a": 4.773, "b": 7.326, "c": 6.819}, "sites": [["Cs", "1a", 0, 0, 0], ["Rb", "1d", 0.5, 0.5, 0.211], ["Li", "2g", 0, 0.1908, 0.5177], ["Li", "2h", 0.5, 0.3101, 0.6928], ["Sb", "1b", 0, 0.5, 0.7588], ["Sb", "1c", 0.5, 0, 0.4552]]}}, "values": {"formation_energy_eV_per_atom": -0.69, "energy_above_hull_meV_per_atom": 3, "cohesive_energy_eV_per_atom": 2.4, "band_gap_eV": 1.16, "gap_is_direct": true, "least_direct_gap_eV": 1.16, "density_g_per_cm3": 3.35, "volume_Å3_per_atom": 30.33, "magnetic_order": "none", "formation_energy_with_spin_orbit_eV_per_atom": -0.69, "band_gap_with_spin_orbit_eV": 1.11, "least_direct_gap_with_spin_orbit_eV": 1.11, "dimensions_of_bonding": 3, "is_polar": true, "nearest_neighbours_Å": {"Li–Li": 2.79, "Li–Sb": 2.79, "Rb–Li": 3.58, "Cs–Li": 3.59}, "neighbours": {"Cs": "8 Li (2 at 3.59, 2 at 3.81 and 4 at 3.95 Å), 6 Sb (2 at 3.95, 2 at 4.08 and 2 at 4.41 Å) and 4 Rb at 4.63 Å", "Rb": "8 Li (2 at 3.58, 2 at 3.81 and 4 at 3.94 Å), 6 Sb (2 at 3.94, 2 at 4.08 and 2 at 4.42 Å) and 4 Cs at 4.63 Å", "Li1": "3 Sb at 2.80 Å, 3 Li (1 at 2.80 and 2 at 2.82 Å), 2 Cs at 3.59 and 3.81 Å and 2 Rb at 3.94 Å", "Li2": "3 Li (1 at 2.79 and 2 at 2.82 Å), 3 Sb (1 at 2.79 and 2 at 2.80 Å), 2 Rb at 3.58 and 3.81 Å and 2 Cs at 3.95 Å", "Sb1": "6 Li at 2.80 Å, 2 Rb at 3.94 Å and 2 Cs at 4.08 Å [2 more Rb at 4.42 Å]", "Sb2": "6 Li (2 at 2.79 and 4 at 2.80 Å), 2 Cs at 3.95 Å and 2 Rb at 4.08 Å [2 more Cs at 4.41 Å]"}, "lowest_mixture_of_other_formulas": [{"formula": "CsLi2Sb", "space_group": "Pmmn", "share_of_atoms": 0.5, "formation_energy_eV_per_atom": -0.703, "structure_is_from": "OQMD"}, {"formula": "RbLi2Sb", "space_group": "Pmmn", "share_of_atoms": 0.5, "formation_energy_eV_per_atom": -0.684, "structure_is_from": "OQMD"}], "energy_above_that_mixture_meV_per_atom": 3}, "notes_on_the_results": {"notes": ["No moments survive from a start with parallel spins.", "The band gap is direct, at Γ."], "on_the_method": {"known_error": "On compounds with a large volume per atom in our tests, it missed measured formation enthalpies by 0.06 eV per atom and volumes by 1.7% on average. Its competing phases and elements may have used any of our builds. Put on one zero, their energies agreed within 0.13 meV per atom in nine of ten, but about one magnetic run in fifty ended in another state."}}, "run_times": {"relaxation_and_ground_state": ["The learned potential PET-MAD, first guess at the structure, which DFT may not use (8 atoms): 16 s on 4 vCPUs (AMD EPYC).", "r²SCAN+rVV10 single point, 3 runs (8 atoms): from 4 s (24 k-points) to 19 s (160 k-points) on 4 vCPUs, summing to 41 s.", "r²SCAN+rVV10 relaxation (8 atoms, 54 k-points, 5 steps): 24 s on 4 vCPUs (Intel Xeon).", "r²SCAN+rVV10 single point with band energies (8 atoms, 54 k-points, bands at 78 k-points): 15 s on 16 vCPUs (Intel Xeon).", "r²SCAN+rVV10 single point with band energies (8 atoms, 54 k-points, bands at 11 k-points): 17 s on 4 vCPUs (Intel Xeon).", "r²SCAN+rVV10+SOC single point with band energies (8 atoms, 24 k-points, bands at 13 k-points): 11 s on 16 vCPUs (Intel Xeon).", "Together these used 13 vCPU-minutes."]}}